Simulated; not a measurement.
{"formula": "Ca4SiN4", "space_group": "P-1", "property": "refractive index and optical absorption", "method": {"name": "r²SCAN by independent particles, moved to HSE06's gap, without excitons, local fields, phonons or spin–orbit coupling", "program": "dft", "known_error": "In our tests on 54 crystals with direct gaps over 1.2 eV, it missed the refractive index measured below the gap by 3% on average, while Abbe numbers were about a quarter too high, and absorption near the edge was often only half the measured."}, "notes": ["The onsets share the error of HSE06's gap. In our tests on 150 semiconductors to which it gave 1 to 4 eV, HSE06 missed the measured gap by 0.3 eV on average, and was up to about 1 eV too narrow in ionic ones.", "The remaining notes are on the crystal's structure and ground state.", "The gap in r²SCAN is typically 20 to 30% too narrow, by our tests."], "values": {"refractive_index_at_long_wavelengths": 2.25, "electronic_permittivity": 5.05, "refractive_index_at_589_nm": 2.37, "refractive_index_at_589_nm_by_polarisation": {"at 13° from b": 2.32, "at 43° from a": 2.38, "at 44° from c": 2.42}, "birefringence_at_long_wavelengths": 0.058, "birefringence_at_589_nm": 0.096, "abbe_number": 12, "onset_of_direct_absorption_at_1_per_μm_eV": 3.0, "onset_above_band_gap_eV": 0.31, "onset_of_direct_absorption_at_10_per_μm_eV": 3.4, "direct_absorption_at_589_nm_per_μm": 0, "efficiency_of_an_ideal_solar_cell_0.5_μm_thick_by_direct_absorption_percent": 4.3}, "structure": {"cell": {"a": 5.852, "b": 6.066, "c": 8.232, "alpha": 73.91, "beta": 82.59, "gamma": 68.07}, "sites": [["Ca", "2i", 0.2181, 0.4426, 0.3502], ["Ca", "2i", 0.2301, 0.9552, 0.1208], ["Ca", "2i", 0.2706, 0.7888, 0.5423], ["Ca", "2i", 0.2738, 0.4941, 0.9393], ["Si", "2i", 0.2627, 0.1552, 0.7448], ["N", "2i", 0.0312, 0.2851, 0.893], ["N", "2i", 0.08, 0.1835, 0.5802], ["N", "2i", 0.447, 0.3426, 0.6844], ["N", "2i", 0.4513, 0.8418, 0.8366]], "relaxed_in": "r²SCAN", "starting_structure": "a calculated one from the Open Quantum Materials Database"}, "ground_state": {"method": "r²SCAN", "program": "dft", "energy_above_hull_meV_per_atom": 20, "magnetic_order": "none"}, "notes_on_the_results": {"notes": ["Every transition is moved up by 0.64 eV, which makes the least direct gap 2.77 eV, as in HSE06. The band gap in HSE06 is 2.69 eV, and without phonons nothing is absorbed between the two.", "The transition across r²SCAN's least direct gap, at Γ, is forbidden or nearly so: its Kane energy 2|p|²/m is under 0.01 eV. The first transition at that point whose mean Kane energy is 1 eV or more lies 0.41 eV higher.", "Some polarisation reaches 1 per μm at 2.98 eV, and at 3.28 eV all of them do, a spread of 0.31 eV. The first polarisation lies at 48° from a and the last at 37° from b, 81° apart.", "Up to 10 eV, the mean ε₂, smoothed by 0.1 eV, has a peak of 5.3 at 8.1 eV.", "Sunlight (AM1.5G) offers 4.1 mA/cm² above the band gap of 2.69 eV, of which a film 500 nm thick on a mirror, with no reflection at its front, absorbs 2.0 by direct transitions. With only the radiative loss of a perfect absorber with that gap, a film's efficiency would be 4.3%.", "The remaining notes are on the crystal's structure and ground state.", "The crystal lies 20 meV per atom above another structure of this formula, a measured one (COD 4334785) in space group P2_1/c."]}, "run_times": {"this_property": ["HSE06 single point with band energies (18 atoms, 40 k-points, bands at 8 k-points): 22 s on 16 vCPUs (AMD EPYC).", "r²SCAN single point with independent-particle optics (18 atoms, 75 k-points, 160 bands, k·p interpolation between the k-points): 36 s on 16 vCPUs (AMD EPYC).", "r²SCAN single point with independent-particle optics (18 atoms, 75 k-points, 1 k-point for the optics, 67 empty bands): 12 s on 16 vCPUs (AMD EPYC).", "Together these used 19 vCPU-minutes."]}}